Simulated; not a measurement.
{"formula": "Co12Ni17", "space_group": "I-43m", "property": "relaxed structure and formation energy", "method": {"name": "r²SCAN", "program": "dft", "known_error": "On magnetic metals in our tests, it missed measured formation enthalpies by 0.08 eV per atom and volumes by 2% on average. Its competing phases and elements may have used any of our builds. Put on one zero, their energies agreed within 0.13 meV per atom in nine of ten, but about one magnetic run in fifty ended in another state."}, "notes": ["A learned potential took the relaxation's first steps, and DFT finished it. No distortion of lower symmetry was looked for, except any that an order of spins or orbitals brings, so the crystal may be unstable against one.", "The hull is built from a list of measured and predicted phases of these elements, in the same method. Most of those were relaxed by a learned potential and then loosely by DFT, which in a few left the potential's cell as it was.", "In our tests the cohesive energies of 22 transition metals missed by 0.4 eV per atom on average, and a compound carries its elements' errors in proportion.", "The states at the Fermi level are averaged over about 0.1 eV.", "A label such as Ni1 counts that element's sites, in the structure's order.", "The formation energy is relative to ferromagnetic fcc Co (lower in r²SCAN than its usual form) and ferromagnetic fcc Ni.", "Our list of phases has no other structure of this formula, so none was compared.", "r²SCAN puts the magnetic metals Cr, Fe and Co too low in energy beside many of their compounds, so one that has been made can seem unstable, most of all where that element is among its competing phases. In our tests, the formation energies of CoSb, Co₂P, Zr₂Co, HfCo₂, FeGe, FeSi and Cr₃Si lay about 0.1 to 0.2 eV per atom above measured ones, but those of Pt's alloys with Cr or Fe (CrPt₃, FePt, FePt₃ and Fe₃Pt) lay about as far below.", "r²SCAN can give a metal moments that are too large, or that the real one lacks, and can choose the wrong order."], "values": {"formation_energy_eV_per_atom": 0.062, "energy_above_hull_meV_per_atom": 82, "cohesive_energy_eV_per_atom": 4.62, "band_gap_eV": 0.0, "states_at_fermi_level_per_eV_per_atom": 0.79, "unenhanced_sommerfeld_coefficient_mJ_per_K2_per_mol_of_atoms": 1.87, "density_g_per_cm3": 9.04, "volume_Å3_per_atom": 10.8, "magnetic_order": "ferromagnetic", "kind_of_order_is_decided_in_this_method": true, "net_moment_μB_per_formula_unit": 34.21, "dimensions_of_bonding": 3, "is_polar": false, "nearest_neighbours_Å": {"Co–Co": 2.22, "Co–Ni": 2.3, "Ni–Ni": 2.47}, "neighbours": {"Co": "3 Co (1 at 2.22 and 2 at 2.29 Å) and 9 Ni at 2.30 to 2.84 Å [distorted icosahedron]", "Ni1": "4 Ni at 2.60 Å and 12 Co at 2.65 Å", "Ni2": "7 Ni (3 at 2.47, 1 at 2.60 and 3 at 2.88 Å) and 9 Co (6 at 2.56 and 3 at 2.84 Å)", "Ni3": "5 Co (1 at 2.30, 2 at 2.41 and 2 at 2.56 Å) and 8 Ni at 2.47 to 2.88 Å"}, "lowest_mixture_of_other_formulas": [{"formula": "CoNi", "space_group": "Pmma", "share_of_atoms": 0.778, "formation_energy_eV_per_atom": -0.024, "structure_is_from": "our own calculations"}, {"formula": "CoNi8", "space_group": "I4/mmm", "share_of_atoms": 0.222, "formation_energy_eV_per_atom": -0.007, "structure_is_from": "Alexandria"}], "energy_above_that_mixture_meV_per_atom": 82}, "structure": {"cell": {"a": 8.555}, "sites": [["Co", "24g", 0.0917, 0.0917, 0.7189], ["Ni", "2a", 0, 0, 0], ["Ni", "8c", 0.1756, 0.1756, 0.1756], ["Ni", "24g", 0.1421, 0.1421, 0.46]], "relaxed_in": "r²SCAN", "before_relaxation": {"source": "a calculated one from the Open Quantum Materials Database", "space_group": "I-43m", "cell": {"a": 8.575}, "sites": [["Co", "24g", 0.0915, 0.0915, 0.7191], ["Ni", "2a", 0, 0, 0], ["Ni", "8c", 0.1761, 0.1761, 0.1761], ["Ni", "24g", 0.1416, 0.1416, 0.4595]]}}, "run_times": {"relaxation_and_ground_state": ["The learned potential PET-OMat, first guess at the structure, which DFT may not use (29 atoms): 12 s on 4 vCPUs (AMD EPYC).", "r²SCAN single point, 9 runs: from 25 s (29 atoms, 3×3×3 k-mesh, spin-polarised) to 5.0 min (29 atoms, 6×6×6 k-mesh, spin-polarised, light settings) on 4 vCPUs, summing to 23 min.", "r²SCAN single point, 6 runs (spin-polarised, light settings): from 28 s (58 atoms, 108 k-points) to 3.4 min (29 atoms, 6×6×6 k-mesh) on 16 vCPUs, summing to 7.1 min.", "r²SCAN single point (29 atoms, 6×6×6 k-mesh, spin-polarised, light settings): 17 s on one H100 GPU.", "r²SCAN relaxation, 3 runs (spin-polarised): from 2.5 min (29 atoms, 5×5×5 k-mesh, 5 steps) to 9.7 min (29 atoms, 5×5×5 k-mesh, 6 steps) on 4 vCPUs, summing to 17 min.", "r²SCAN single point with band energies (29 atoms, 7×7×7 k-mesh, bands at 47 k-points, spin-polarised): 3.2 min on 4 vCPUs (Intel Xeon 6975P-C).", "Together these used 4.8 vCPU-hours and 17 s of an H100."]}}